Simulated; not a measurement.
{"material": "Tl(0001) on CaWO₄(112) (scheelite structure)", "family": "metal films on oxides and halides", "design": {"metal": "Tl(0001)", "substrate": "CaWO4(112)"}, "interface": "Tl(0001) on CaWO₄(112) (scheelite structure)", "metal_structure": "hcp", "model": "A clean film on a clean face, at 0 K. It is strained to a common cell with at least six of its atoms to a layer, and never to a smaller one or a multiple of that, even where the two lattices match, so it usually meets the face at many different sites. The work of adhesion is the work to part them, or twice the metal's surface energy if that is less. The contact angle follows from it by the Young–Dupré equation.", "method": "r²SCAN+rVV10 with PAW at 450 eV, in the DFT code. The learned potential PET-MAD searched for the face's reconstruction and the film's placing, and DFT relaxed the lowest that it found, with the ceramic's lower half held and the film's outer layers rigid. There is no dipole correction. Each material's crystal and surface energy, and an insulator's band edges, were calculated once beforehand, and aren't among this design's timed runs.", "check_against_measurements": {"summary": "The work of adhesion was compared with published wetting, mostly read at second hand (Harding 1970, Ogino 1973, Li 1992, Gladkikh 2015, and others). Nearly all is of liquid drops, whose works were divided by 0.78, the median ratio of the liquids' measured tensions to the calculated surface energies. On 46 pairs, changes were 0.73 J/m² off, against 0.84 for predicting none, but changes of substrate alone were no better than predicting none, and Fe, Co and Ni on silica came out about 1 J/m² too low. So the least change is supported only for a change of metal. A single contact angle, fitted to all pairs, does better, at 0.60. Pairs that reacted in the laboratory were left out, though some are allowed here, such as Ti on MgO. The angle was not scored, and the height and the barrier are unchecked. Three pairs that were found later, on Y₂O₃ and BaTiO₃, were missed by 0.4 to 0.6 J/m², and leave those figures nearly as they are. Only 16 of the listed crystals were compared, so the rest are unchecked, as are films of Sb, Bi and compounds.", "properties": {"work of adhesion": {"bar": "missed, with an error in a change of 0.73 J/m² where at most 0.45 was allowed, and 73% of signs right where 80% were needed", "least_change_taken_as_resolved": "0.8 J/m²"}}, "failed": {"a work of adhesion's change between two substrates": "an error in a change of 0.68 J/m², against a bar of 0.45 and 0.60 for predicting no change"}}, "warnings": ["A barrier below about 1 eV may be no barrier at all, since r²SCAN's Fermi level stops near its own conduction edge, which lies up to 0.8 eV below HSE06's.", "There is no Hubbard U, and no spin unless the metal is a magnet, so electrons that pass to the oxide's cations are poorly described."], "work_of_adhesion_J_per_m2": 0.38, "work_to_part_J_per_m2": 0.38, "work_to_part_before_sides_relax_J_per_m2": 0.41, "work_to_part_by_PET_MAD_J_per_m2": 0.27, "given_back_as_sides_relax_J_per_m2": {"film": 0.01, "ceramic": 0.02}, "contact_angle_degrees": 101, "metal_surface_energy_J_per_m2": 0.47, "ceramic_surface_energy_mean_of_both_faces_J_per_m2": 0.85, "first_layer_above_highest_ceramic_atom_angstrom": 2.05, "first_layer_to_nearest_ceramic_atom": {"Tl–O": {"least_angstrom": 2.65, "mean_angstrom": 3.2, "film_atoms": 14, "film_atoms_near_the_least": 6, "near_means_within_angstrom": 0.35}, "Tl–Ca": {"least_angstrom": 3.76, "mean_angstrom": 4.29, "film_atoms": 14, "film_atoms_near_the_least": 5, "near_means_within_angstrom": 0.35}, "Tl–W": {"least_angstrom": 3.95, "mean_angstrom": 4.37, "film_atoms": 14, "film_atoms_near_the_least": 8, "near_means_within_angstrom": 0.35}}, "in_the_top_angstrom_of_a_cell_of_the_bare_face": "2 O", "area_angstrom2": 149.0, "film_principal_strains": [0.0633, -0.0507], "angle_as_laid_between_film_shortest_in_plane_bond_and_face_shortest_repeat_degrees": 0.0, "k_mesh": [4, 1, 1], "electron_barrier_with_HSE06_edges_eV": 0.93, "ceramic_HSE06_gap_on_its_mesh_eV": 5.69, "barrier_range_over_the_middle_atoms_eV": 0.48, "barrier_definition": "The bulk's HSE06 conduction edge, lined up on the electrostatic potential at the slab's middle atoms, less the slab's r²SCAN+rVV10 Fermi level. The range is the span of those atoms' line-ups. That span is between single sites of a thin, relaxed slab, and isn't the mean's error. In 173 test designs the innermost atoms alone moved the mean by at most about 0.25 eV.", "bulk_HSE06_and_r2SCAN_edges_seconds_on_16_CPUs": 57, "crystals": ["CaWO₄ is indexed in I41/a, with a = 5.217 Å, c = 11.261 Å, as DFT relaxed it. It started from the Crystallography Open Database's entry 9009627, which PET-MAD relaxed first."], "structure_relaxed_by_PET_MAD": {"cell_angstrom": [[0.0, 6.731, 0.0], [-22.132, 0.0, 0.0], [0.0, 0.0, 31.209]], "elements": ["O", "O", "O", "O", "O", "O", "O", "O", "O", "O", "O", "O", "Ca", "Ca", "Ca", "W", "W", "W", "Ca", "Ca", "Ca", "W", "W", "W", "O", "O", "O", "O", "O", "O", "O", "O", "O", "O", "O", "O", "O", "O", "O", "O", "O", "O", "O", "O", "O", "O", "O", "O", "Ca", "Ca", "Ca", "Ca", "Ca", "Ca", "W", "W", "W", "W", "W", "W", "O", "O", "O", "O", "O", "O", "O", "O", "O", "O", "O", "O", "O", "O", "O", "O", "O", "O", "O", "O", "O", "O", "O", "O", "Ca", "Ca", "Ca", "Ca", "Ca", "Ca", "W", "W", "W", "W", "W", "W", "O", "O", "O", "O", "O", "O", "O", "O", "O", "O", "O", "O", "Tl", "Tl", "Tl", "Tl", "Tl", "Tl", "Tl", "Tl", "Tl", "Tl", "Tl", "Tl", "Tl", "Tl", "Tl", "Tl", "Tl", "Tl", "Tl", "Tl", "Tl", "Tl", "Tl", "Tl", "Tl", "Tl", "Tl", "Tl", "Tl", "Tl", "Tl", "Tl", "Tl", "Tl", "Tl", "Tl", "Tl", "Tl", "Tl", "Tl", "Tl", "Tl", "Tl", "Tl", "Tl", "Tl", "Tl", "Tl", "Tl", "Tl", "Tl", "Tl", "Tl", "Tl", "Tl", "Tl"], "positions_angstrom": [[-1.74, 5.876, 5.5], [-9.117, 5.876, 5.5], [-16.494, 5.876, 5.5], [-1.425, 2.145, 6.403], [-8.802, 2.145, 6.403], [-16.18, 2.145, 6.403], [-7.004, 4.365, 6.609], [-14.381, 4.365, 6.609], [-21.758, 4.365, 6.609], [-5.85, 1.758, 6.784], [-13.227, 1.758, 6.784], [-20.604, 1.758, 6.784], [-3.603, 2.586, 7.294], [-10.98, 2.586, 7.294], [-18.357, 2.586, 7.294], [-22.083, 2.727, 7.193], [-7.329, 2.727, 7.193], [-14.706, 2.727, 7.193], [-5.668, 6.169, 7.32], [-13.045, 6.169, 7.32], [-20.422, 6.169, 7.32], [-1.892, 6.065, 7.193], [-9.269, 6.065, 7.193], [-16.646, 6.065, 7.193], [-3.421, 0.295, 7.413], [-10.798, 0.295, 7.413], [-18.176, 0.295, 7.413], [-2.31, 4.451, 7.883], [-9.688, 4.451, 7.883], [-17.065, 4.451, 7.883], [-0.388, 0.026, 7.971], [-7.765, 0.026, 7.971], [-15.142, 0.026, 7.971], [-5.164, 4.043, 8.538], [-12.541, 4.043, 8.538], [-19.918, 4.043, 8.538], [-0.259, 2.728, 8.974], [-7.637, 2.728, 8.974], [-15.014, 2.728, 8.974], [-5.17, 0.037, 9.501], [-12.547, 0.037, 9.501], [-19.925, 0.037, 9.501], [-3.374, 2.286, 9.596], [-10.751, 2.286, 9.596], [-18.128, 2.286, 9.596], [-2.223, 6.41, 10.017], [-9.6, 6.41, 10.017], [-16.978, 6.41, 10.017], [-1.844, 4.033, 10.288], [-9.222, 4.033, 10.288], [-16.599, 4.033, 10.288], [0.0, 0.667, 10.288], [-7.377, 0.667, 10.288], [-14.755, 0.667, 10.288], [-5.533, 4.033, 10.288], [-12.91, 4.033, 10.288], [-20.288, 4.033, 10.288], [-3.689, 0.667, 10.288], [-11.066, 0.667, 10.288], [-18.443, 0.667, 10.288], [-6.965, 5.04, 10.633], [-14.34, 5.04, 10.635], [-21.72, 5.039, 10.632], [-5.867, 2.439, 11.036], [-13.248, 2.44, 11.037], [-20.624, 2.442, 11.039], [-4.062, 4.632, 11.119], [-11.44, 4.629, 11.123], [-18.817, 4.633, 11.119], [-1.538, 2.002, 11.676], [-8.91, 1.996, 11.676], [-16.295, 1.995, 11.677], [-4.05, 0.657, 12.047], [-11.43, 0.654, 12.046], [-18.81, 0.661, 12.045], [-1.421, 4.718, 12.663], [-8.798, 4.703, 12.651], [-16.181, 4.711, 12.642], [-6.894, 0.257, 12.815], [-14.278, 0.253, 12.823], [-21.655, 0.269, 12.809], [-5.795, 4.43, 13.323], [-13.17, 4.432, 13.354], [-20.551, 4.447, 13.338], [-5.571, 2.133, 13.311], [-12.958, 2.133, 13.308], [-20.336, 2.146, 13.315], [-3.56, 5.312, 13.268], [-10.935, 5.299, 13.267], [-18.315, 5.317, 13.258], [-1.876, 2.006, 13.442], [-9.246, 1.993, 13.442], [-16.636, 2.009, 13.443], [-22.081, 5.395, 13.476], [-7.325, 5.376, 13.462], [-14.71, 5.372, 13.471], [-3.349, 2.989, 13.814], [-10.723, 2.971, 13.817], [-18.106, 3.0, 13.814], [-2.236, 0.378, 14.048], [-9.605, 0.363, 14.034], [-17.017, 0.39, 14.053], [-0.412, 2.583, 14.271], [-7.778, 2.57, 14.271], [-15.164, 2.578, 14.266], [-7.581, 5.519, 15.181], [-15.015, 5.528, 15.175], [-0.2, 5.566, 15.193], [-26.681, 8.613, 17.345], [-29.776, 10.215, 17.237], [-20.299, 8.904, 17.389], [-23.412, 10.511, 17.33], [-26.623, 5.251, 17.306], [-29.839, 6.895, 17.493], [-10.863, 8.139, 17.349], [-13.993, 9.563, 17.229], [-17.082, 10.843, 17.36], [-20.219, 5.548, 17.385], [-23.486, 7.16, 17.302], [-10.809, 11.487, 17.367], [-13.919, 6.207, 17.547], [-17.101, 7.478, 17.337], [-25.259, 6.621, 20.188], [-28.367, 8.174, 20.268], [-18.921, 7.106, 20.225], [-22.08, 8.59, 20.22], [-25.258, 9.99, 20.17], [-28.394, 4.795, 20.157], [-9.475, 6.116, 20.219], [-12.559, 7.645, 20.275], [-15.716, 9.003, 20.171], [-18.914, 10.442, 20.211], [-22.07, 5.229, 20.172], [-9.414, 9.502, 20.173], [-12.59, 10.961, 20.209], [-15.794, 5.626, 20.227], [-26.51, 8.421, 22.951], [-29.672, 9.864, 22.951], [-20.187, 8.902, 22.951], [-23.349, 10.344, 22.951], [-26.51, 5.056, 22.951], [-29.672, 6.498, 22.951], [-10.702, 7.94, 22.951], [-13.864, 9.383, 22.951], [-17.025, 10.825, 22.951], [-20.187, 5.536, 22.951], [-23.349, 6.979, 22.951], [-10.702, 11.306, 22.951], [-13.864, 6.017, 22.951], [-17.025, 7.46, 22.951], [-25.456, 6.818, 25.709], [-28.618, 8.261, 25.709], [-19.133, 7.299, 25.709], [-22.295, 8.742, 25.709], [-25.456, 10.184, 25.709], [-28.618, 4.895, 25.709], [-9.648, 6.338, 25.709], [-12.81, 7.78, 25.709], [-15.971, 9.222, 25.709], [-19.133, 10.665, 25.709], [-22.295, 5.376, 25.709], [-9.648, 9.703, 25.709], [-12.81, 11.146, 25.709], [-15.971, 5.857, 25.709]]}, "structure_relaxed_by_DFT": {"cell_angstrom": [[0.0, 6.731, 0.0], [-22.132, 0.0, 0.0], [0.0, 0.0, 31.209]], "elements": ["O", "O", "O", "O", "O", "O", "O", "O", "O", "O", "O", "O", "Ca", "Ca", "Ca", "W", "W", "W", "Ca", "Ca", "Ca", "W", "W", "W", "O", "O", "O", "O", "O", "O", "O", "O", "O", "O", "O", "O", "O", "O", "O", "O", "O", "O", "O", "O", "O", "O", "O", "O", "Ca", "Ca", "Ca", "Ca", "Ca", "Ca", "W", "W", "W", "W", "W", "W", "O", "O", "O", "O", "O", "O", "O", "O", "O", "O", "O", "O", "O", "O", "O", "O", "O", "O", "O", "O", "O", "O", "O", "O", "Ca", "Ca", "Ca", "Ca", "Ca", "Ca", "W", "W", "W", "W", "W", "W", "O", "O", "O", "O", "O", "O", "O", "O", "O", "O", "O", "O", "Tl", "Tl", "Tl", "Tl", "Tl", "Tl", "Tl", "Tl", "Tl", "Tl", "Tl", "Tl", "Tl", "Tl", "Tl", "Tl", "Tl", "Tl", "Tl", "Tl", "Tl", "Tl", "Tl", "Tl", "Tl", "Tl", "Tl", "Tl", "Tl", "Tl", "Tl", "Tl", "Tl", "Tl", "Tl", "Tl", "Tl", "Tl", "Tl", "Tl", "Tl", "Tl", "Tl", "Tl", "Tl", "Tl", "Tl", "Tl", "Tl", "Tl", "Tl", "Tl", "Tl", "Tl", "Tl", "Tl"], "positions_angstrom": [[-1.74, 5.876, 5.5], [-9.117, 5.876, 5.5], [-16.494, 5.876, 5.5], [-1.425, 2.145, 6.403], [-8.802, 2.145, 6.403], [-16.18, 2.145, 6.403], [-7.004, 4.365, 6.609], [-14.381, 4.365, 6.609], [-21.758, 4.365, 6.609], [-5.85, 1.758, 6.784], [-13.227, 1.758, 6.784], [-20.604, 1.758, 6.784], [-3.603, 2.586, 7.294], [-10.98, 2.586, 7.294], [-18.357, 2.586, 7.294], [-22.083, 2.727, 7.193], [-7.329, 2.727, 7.193], [-14.706, 2.727, 7.193], [-5.668, 6.169, 7.32], [-13.045, 6.169, 7.32], [-20.422, 6.169, 7.32], [-1.892, 6.065, 7.193], [-9.269, 6.065, 7.193], [-16.646, 6.065, 7.193], [-3.421, 0.295, 7.413], [-10.798, 0.295, 7.413], [-18.176, 0.295, 7.413], [-2.31, 4.451, 7.883], [-9.688, 4.451, 7.883], [-17.065, 4.451, 7.883], [-0.388, 0.026, 7.971], [-7.765, 0.026, 7.971], [-15.142, 0.026, 7.971], [-5.164, 4.043, 8.538], [-12.541, 4.043, 8.538], [-19.918, 4.043, 8.538], [-0.259, 2.728, 8.974], [-7.637, 2.728, 8.974], [-15.014, 2.728, 8.974], [-5.17, 0.037, 9.501], [-12.547, 0.037, 9.501], [-19.925, 0.037, 9.501], [-3.374, 2.286, 9.596], [-10.751, 2.286, 9.596], [-18.128, 2.286, 9.596], [-2.223, 6.41, 10.017], [-9.6, 6.41, 10.017], [-16.978, 6.41, 10.017], [-1.844, 4.033, 10.288], [-9.222, 4.033, 10.288], [-16.599, 4.033, 10.288], [0.0, 0.667, 10.288], [-7.377, 0.667, 10.288], [-14.755, 0.667, 10.288], [-5.533, 4.033, 10.288], [-12.91, 4.033, 10.288], [-20.288, 4.033, 10.288], [-3.689, 0.667, 10.288], [-11.066, 0.667, 10.288], [-18.443, 0.667, 10.288], [-6.99, 5.031, 10.588], [-14.361, 5.034, 10.592], [-21.744, 5.031, 10.587], [-5.837, 2.414, 10.986], [-13.224, 2.421, 11.0], [-20.595, 2.419, 10.994], [-4.056, 4.668, 11.074], [-11.441, 4.666, 11.088], [-18.814, 4.669, 11.08], [-1.568, 1.972, 11.584], [-8.949, 1.964, 11.58], [-16.328, 1.965, 11.58], [-4.04, 0.66, 12.042], [-11.426, 0.66, 12.04], [-18.801, 0.663, 12.04], [-1.475, 4.679, 12.574], [-8.861, 4.67, 12.552], [-16.236, 4.68, 12.551], [-6.916, 0.238, 12.694], [-14.304, 0.238, 12.734], [-21.671, 0.251, 12.69], [-5.814, 4.372, 13.12], [-13.199, 4.392, 13.199], [-20.575, 4.393, 13.15], [-5.591, 2.084, 13.337], [-12.978, 2.095, 13.343], [-20.354, 2.098, 13.347], [-3.576, 5.264, 13.315], [-10.954, 5.262, 13.318], [-18.334, 5.268, 13.312], [-1.888, 1.967, 13.362], [-9.266, 1.963, 13.357], [-16.655, 1.971, 13.356], [-22.097, 5.356, 13.333], [-7.34, 5.33, 13.305], [-14.74, 5.336, 13.354], [-3.362, 2.935, 13.762], [-10.74, 2.932, 13.758], [-18.124, 2.949, 13.753], [-2.182, 0.328, 13.964], [-9.568, 0.327, 13.959], [-16.966, 0.338, 13.965], [-0.432, 2.581, 14.172], [-7.8, 2.573, 14.157], [-15.194, 2.585, 14.155], [-7.539, 5.451, 15.015], [-15.008, 5.464, 15.054], [-0.142, 5.509, 15.046], [-26.484, 8.502, 17.03], [-29.544, 10.08, 17.062], [-20.147, 8.931, 17.097], [-23.279, 10.435, 17.097], [-26.458, 5.152, 17.024], [-29.651, 6.768, 17.31], [-10.655, 7.975, 17.047], [-13.794, 9.513, 17.054], [-16.924, 10.822, 17.1], [-20.042, 5.566, 17.037], [-23.313, 7.09, 17.138], [-10.578, 11.33, 17.053], [-13.66, 6.152, 17.281], [-16.898, 7.439, 17.089], [-25.32, 6.676, 19.789], [-28.4, 8.296, 19.877], [-18.988, 7.177, 19.8], [-22.118, 8.692, 19.844], [-25.317, 10.053, 19.768], [-28.41, 4.89, 19.797], [-9.554, 6.173, 19.818], [-12.614, 7.762, 19.878], [-15.773, 9.078, 19.811], [-18.962, 10.533, 19.807], [-22.106, 5.312, 19.767], [-9.432, 9.542, 19.766], [-12.585, 11.039, 19.817], [-15.817, 5.713, 19.81], [-26.554, 8.486, 22.388], [-29.716, 9.928, 22.388], [-20.231, 8.966, 22.388], [-23.393, 10.409, 22.388], [-26.554, 5.12, 22.388], [-29.716, 6.562, 22.388], [-10.746, 8.005, 22.388], [-13.908, 9.447, 22.388], [-17.069, 10.89, 22.388], [-20.231, 5.601, 22.388], [-23.393, 7.043, 22.388], [-10.746, 11.37, 22.388], [-13.908, 6.082, 22.388], [-17.069, 7.524, 22.388], [-25.501, 6.883, 25.147], [-28.662, 8.325, 25.147], [-19.177, 7.364, 25.147], [-22.339, 8.806, 25.147], [-25.501, 10.249, 25.147], [-28.662, 4.96, 25.147], [-9.692, 6.402, 25.147], [-12.854, 7.845, 25.147], [-16.016, 9.287, 25.147], [-19.177, 10.729, 25.147], [-22.339, 5.44, 25.147], [-9.692, 9.768, 25.147], [-12.854, 11.21, 25.147], [-16.016, 5.921, 25.147]]}, "run_times": ["search of a film's placings with PET-MAD (164 atoms): 125 s on 16 vCPUs (Intel Xeon).", "r²SCAN+rVV10 relaxation of a slab, 5 runs (56 to 164 atoms): 60 to 690 s each on 16 vCPUs (AMD EPYC, Intel Xeon).", "r²SCAN+rVV10 levels of a slab (164 atoms): 164 s on 16 vCPUs (Intel Xeon)."]}